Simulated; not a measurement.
{"formula": "Sr2ZnN2", "space_group": "I4/mmm", "property": "point defect", "of": {"defect": "Zn on N's site"}, "method": {"name": "HSE06 supercell at one k-point, with the atoms held where r²SCAN left them after a search in PBEsol, and corrected for its size", "program": "VASP 6.6.1, with our DFT code for the band gap and the permittivities, and pydefect 0.10.1 for the correction", "known_error": "This sort of defect wasn't checked systematically, but donors' levels deeper than 0.1 eV were 0.3 eV from measured ones on average, and anion vacancies' 0.5 eV."}, "notes": ["Charges from +1 to −3 were calculated, in a supercell of 60 atoms whose images lie 10.9 Å apart. There, at one mean-value k-point, away from Γ, VASP relaxed twelve defect structures with PBEsol, and then, with r²SCAN, the best at each charge that the defect held. A relaxation stops, often at its first step in the second functional, once it is predicted to gain under 4 meV more in the first or 8 meV in the second, and that gain is counted. One that runs out of steps may have up to 50 meV left. The size correction (after Kumagai and Oba) uses a static permittivity of 15.4.", "Each charge's spin was chosen at a k-point that splits degenerate levels, and in PBEsol unless another came close there, so a higher one may be the true one. Only the nearest neighbours are listed, so longer bonds may be left out.", "The remaining notes are on the crystal's structure and ground state.", "The gap in r²SCAN is typically 20 to 30% too narrow, by our tests."], "values": {"host_band_gap_eV": 1.67, "stable_charges": [1, 0, -1], "transition_levels": [{"charges": "+1/0", "above_valence_band_eV": 1.25, "below_conduction_band_eV": 0.42}, {"charges": "0/-1", "above_valence_band_eV": 1.49, "below_conduction_band_eV": 0.18}]}, "structure": {"cell": {"a": 3.853, "c": 12.773}, "sites": [["Sr", "4e", 0, 0, 0.3415], ["Zn", "2a", 0, 0, 0], ["N", "4e", 0, 0, 0.1425]], "relaxed_in": "r²SCAN", "starting_structure": "a measured one from the Crystallography Open Database"}, "ground_state": {"method": "r²SCAN", "program": "our DFT code", "energy_above_hull_meV_per_atom": 0, "magnetic_order": "none"}, "notes_on_the_results": {"notes": ["VASP then ran HSE06 on three of the defect's structures and on the perfect cell, with the atoms held. Those are the states that were stable in r²SCAN or might become so, and the hybrid hasn't tested any other charge. The valence-band top is the perfect cell's highest level, moved by r²SCAN's step from its k-point to the true top, and the gap of 1.7 eV is HSE06's by our DFT code.", "As the Fermi level rises through the gap, the defect's charge goes from +1 to 0, then −1. (+1/0) lies 1.25 eV above the valence-band top and 0.42 eV below the conduction-band bottom. (0/−1) lies 1.49 eV above the valence-band top and 0.18 eV below the conduction-band bottom.", "Counting from the valence-band top, the study from r²SCAN's energies, in the same gap, has (+1/0) at 1.29 eV; (0/−1) at 1.56 eV.", "At a charge of −1, with two unpaired electrons, it has 1 Zn at 2.22 Å and 5 Sr at 2.90 to 2.93 Å, where N had 1 Zn at 1.82 Å and 5 Sr at 2.54 to 2.73 Å. At a charge of 0, with one unpaired electron and 52% of the atoms' spin on two Zn and two N, it has 1 Zn at 2.24 Å and 5 Sr at 2.90 to 2.94 Å, where N had 1 Zn at 1.82 Å and 5 Sr at 2.54 to 2.73 Å. At a charge of +1, it has 1 Zn at 2.30 Å and 5 Sr at 2.87 to 2.95 Å, where N had 1 Zn at 1.82 Å and 5 Sr at 2.54 to 2.73 Å."]}, "run_times": {"this_property": ["Our DFT code, r²SCAN single point (5 atoms, 100 k-points): 5 s on 4 vCPUs (AMD EPYC).", "Our DFT code, HSE06 single point with band energies (5 atoms, 147 k-points, bands at 3 k-points): 39 s on 16 vCPUs (AMD EPYC).", "Our DFT code, r²SCAN single point with band energies (5 atoms, 243 k-points, bands at 4 k-points): 7 s on 4 vCPUs (AMD EPYC).", "Our DFT code, r²SCAN DFPT Γ-point phonons, permittivity and Born charges with their ground state (5 atoms, 243 k-points, further k-points of its own for the field's response): 18 s on 16 vCPUs (AMD EPYC).", "pydefect, finite-size charge corrections, 16 runs: 2 to 3 s each on 4 vCPUs, summing to 36 s.", "Its runs, timed or not, include those on the perfect crystal, and the semilocal search for the defect's structures."]}}